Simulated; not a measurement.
{"film": "amorphous In–Ga–Zn oxide (In:Ga:Zn = 2:3:1)", "defect": "one N in place of an O", "series": "N atoms in place of O in amorphous In–Ga–Zn oxide (In:Ga:Zn = 2:3:1), from site to site", "method": "Plane-wave PAW DFT in our DFT code, at the one k-point (¼, ¼, ¼) and at the film's own fixed lattice. r²SCAN found the structures, with the middle of a smooth cutoff at 330 eV in the searches and then at 540 eV. HSE06, DD-PBE0 and HISS are single points at those structures, at 510 eV. DD-PBE0 has 1/ε∞ = 0.282 of exact exchange, by the film's calculated ε∞, and HISS is a double range-separated hybrid. An even number of electrons was relaxed without spin, and then tested for a lower magnetic state in r²SCAN, but not in the hybrids. \"HSE06, relaxed\" is no single point, but has each structure converged again in HSE06. At each charge DFT relaxed starting structures about the site. Where a first round of those gave a form of the wanted sort, with an even number of electrons, a learned potential proposed more. The lowest form of that sort was taken, which needn't be the lowest in the cell. Where hops were searched, it then settled, step by step, into any lower minimum that it reaches with its charge kept, either over less than 0.2 eV or, if that minimum is no hop away, by a way no higher than its lowest hop. The film wasn't annealed about it. At −1 it's the ion N³⁻ at the chosen O's site, or within 2.5 Å of it. At 0 that N has one hole, and at +1 it's bonded to a neighbouring O, wherever the two then lie. A lone N with two holes, or one that is bonded to several O, wasn't searched. A single hole counts as trapped if two atoms have at least 0.45 of its spin in r²SCAN, by Hirshfeld's moments. r²SCAN tends to spread a hole, and to distort the film too little about it. It may find none where a hybrid would, and the hybrids' single points may bind one too weakly. That, or a missed form, would make the correlation energy U too low. A formation energy has the Fermi level at the same method's conduction edge, counts N from ½N₂ and O from ½O₂ at rest, and has Kumagai and Oba's correction for a charge's images. A level (q/q′) is the Fermi level at which those charges' lowest forms tie. Unless they say otherwise, levels are counted from the same method's conduction edge in the perfect cell, with its atoms at rest, so a positive one is in the band. The valence edge is that cell's highest filled level, and a level under it means that the holes would rather be in the band. Two charges' forms may lie at different places, and what is calculated from both then includes the energy of that move. The edges are from a 2×2×2 mesh through Γ. Electrons that spread over more than a quarter of the atoms are the band's, and give no value. Atoms' charges and spins, lengths and harmonic wavenumbers are r²SCAN's, the last with all but the defect's own atoms held. A free energy adds the ideal gases, those atoms' modes and an O₂'s spin states, less the chosen O's three modes for each O of the film that those atoms include or replace, and no other change in the film's vibrations or edges. To see whether the glass itself had relaxed, each of r²SCAN's forms was undone and relaxed, which can miss a gain. A form one hop away wasn't, and may include one. It's the end of a hop that was recorded, and others may end lower. In, Ga and Zn count as bonded to O, F or N within 2.65, 2.35 and 2.5 Å, and to Cl within 0.35 more. Two anions are bonded within 2.1 Å, or 2.3 with Cl. A metal's count of O leaves out an added O₂. Its bond to O is broken or made if it passes that length by 0.15 Å on both sides. Coordinates are in Å from the middle of the defect's anions, or from the O that has most of a lone hole, as are a form's distances to the chosen site and to other forms. The film's change leaves out any atom that is added or taken out, with its bonds.", "film's_making": "The film is modelled by 8 cubic, periodic and stoichiometric cells of 174 atoms, with no surface and no hydrogen of their own. A learned potential cooled each from a melt, at 10 K/ps from 1,900 to 700 K, at no pressure. r²SCAN relaxed the cells to zero pressure, though a cube keeps a shear stress of about 1 GPa, and aged them: it put a vacancy (neutral, and +2) or a proton at each O, or a hydride beside each metal atom, relaxed, undid that and relaxed again, and kept any form that was over 0.04 eV lower with no O–O or metal–metal bond. A wider search can still find lower ones. A sputtered or ALD film isn't made so, and its structure may differ.", "known_errors": "At 30 sites of ten such defects in three compositions, r²SCAN's search was repeated with up to twice the starts and other random shakes. Of their 55 forms, 51 kept their energy within 0.05 eV. The other four differed by 0.3 to 0.5 eV (20 to 35% of r²SCAN's mean gap), two each way, so a search can miss a lower form. In cells four times as large, relaxed again in r²SCAN at the lower cutoff and with no new search, 55 formation energies moved by 0.13 eV, and 39 levels by 0.12 (root mean squares; both about 9% of that gap). Those of charged added O, of two holes and of two trapped electrons moved by up to 0.5. At the same structures, 16 r²SCAN levels differed in VASP by 0.04 eV, and 47 formation energies by 0.08 (root mean squares; 3 and 6% of that gap). From each method's conduction edge, 27 two-electron levels of added O, and of N, F or Cl in an O's place, lay on average 0.60 eV higher in r²SCAN than in the RPA with G₀W₀'s edge, and 0.42 higher in HSE06 (20 and 14% of G₀W₀'s gap). DD-PBE0's and HISS's differed from the RPA's by 2 and 4% of it (root mean squares).", "lab_check": "No energy or level of this defect in an amorphous film was compared with a measurement, so those and their trends with composition are unchecked. In crystals, the enthalpies of making Zn₃N₂, GaN and InN from their metals' oxides and N₂, with O₂ given off, were compared with measured ones, at 298 K and with r²SCAN's harmonic modes. HSE06's were 8% too low (0.39 eV for each N; a root mean square), which misses our bar of 0.2 eV, DD-PBE0's 8%, r²SCAN's 6% and HISS's 3%. HSE06's changes between metals were off by 22% of the measured changes, within our bar of 50%. In crystalline ZnO, the (0/−1) level's depth under the conduction edge was compared with a measured optical threshold. HSE06's was 45% too shallow (0.95 eV), which misses our bar of 0.3 eV, r²SCAN's 72%, DD-PBE0's 30% and HISS's 27%, though a threshold can overstate a level's depth. There HSE06 puts most of the neutral form's hole on N, as is observed. The level's change between oxides is unchecked. HSE06's gap of amorphous InGaZnO₄ is 21% under measured ones, and DD-PBE0's and HISS's are 8 to 9% over.", "cell": {"atoms": "In24 Ga36 Zn12 O102", "side_Å": 13.04, "film's_density_g/cm³": 5.81}, "site": "cell 4, site 168 (In2Ga), an O that was chosen at random, apart from its cell's others", "that_O_in_the_perfect_film": {"its_metals_(and_how_many_O_each_has)": "Ga at 1.83 Å (4 O), In at 2.01 Å (4 O), In at 2.33 Å (6 O)", "Bader_charge_e": -1.3, "electron's_potential_energy_over_the_mean_at_O_eV": 0.05, "atoms_within_3.5_Å_of_it_xyz": "O 0.00 0.00 0.00; Ga -0.40 -1.78 0.11; In 1.56 1.00 0.79; In -2.11 0.77 -0.62; O -2.02 -1.61 -0.70; Ga 0.75 1.17 -2.42; O -2.05 1.29 1.40; O 1.66 2.05 -1.03; O -1.09 1.32 -2.33; O 0.89 -2.82 -0.57; O -0.94 -2.09 1.96; Zn -1.82 -0.23 2.48; O 1.19 -0.54 -2.98; O 3.15 -0.08 1.50"}, "cell's_gap_eV": {"r²SCAN": 1.7, "HSE06": 2.83, "DD-PBE0": 3.84, "HISS": 3.78, "HSE06, relaxed": 2.9}, "calculated_static_permittivity_in_the_correction": 12.9, "charges": [{"charge": "+1", "starting_structures": "31", "it_is": "N bonded to an O", "bonds": ["O–N at 1.563 Å"], "its_anions": [{"atom": "O", "its_metals_(and_how_many_O_each_has)": "Zn at 1.94 Å (4 O), In at 2.20 Å (5 O), In at 2.51 Å (6 O)", "Bader_charge_e": -0.89}, {"atom": "N", "its_metals_(and_how_many_O_each_has)": "Ga at 1.94 Å (3 O), In at 2.08 Å (3 O), In at 2.32 Å (5 O)", "Bader_charge_e": -0.94}], "from_the_chosen_site_Å": 1.29, "film's_change": {"furthest_move": "O by 0.74 Å", "move_over_0.5_Å": "1 O"}, "atoms_within_3.5_Å_xyz": "O -0.60 0.31 0.39; N 0.60 -0.31 -0.39; In -1.28 0.06 -1.69; Zn -0.95 -0.93 1.84; Ga 0.44 -2.24 -0.52; In 2.45 0.52 0.10; O -1.12 -2.17 -1.50; O -0.08 -2.71 1.26; In -0.96 2.72 0.98; O 0.52 -0.38 3.01; O -0.13 0.83 -3.19; O -2.06 2.37 -1.09; O 2.60 1.49 -1.77", "its_own_atoms'_wavenumbers_cm⁻¹": [756, 679, 465, 382, 322, 256], "highest_filled_Kohn–Sham_level,_where_it's_over_the_valence_edge_and_lies_at_the_defect,_from_the_conduction_edge_eV": {"HSE06, relaxed": -2.62}, "formation_energy_eV": {"r²SCAN": 5.59, "HSE06": 5.78, "DD-PBE0": 6.26, "HISS": 6.48, "HSE06, relaxed": 5.8}, "of_which_the_images'_correction_in_r²SCAN_eV": 0.12, "to_add_for_a_free_energy_eV": {"against": "1 bar of N₂ and 0.2 bar of O₂"}}, {"charge": "0", "starting_structures": "8, of which 1 shared their charge with a band, or had no bond to hold it", "its_anions": [{"atom": "N", "its_metals_(and_how_many_O_each_has)": "Ga at 1.87 Å (3 O), In at 2.11 Å (3 O), In at 2.23 Å (4 O)", "Bader_charge_e": -1.16, "spin": 0.74}], "atoms_with_at_least_0.1_of_the_hole's_spin": [{"atom": "N", "its_metals_(and_how_many_O_each_has)": "Ga at 1.87 Å (3 O), In at 2.11 Å (3 O), In at 2.23 Å (4 O)", "Bader_charge_e": -1.16, "spin": 0.74, "is_the_defect's_own_atom": true}, {"atom": "O", "its_metals_(and_how_many_O_each_has)": "Zn at 1.91 Å (4 O), In at 2.07 Å (5 O), In at 2.11 Å (4 O)", "Bader_charge_e": -1.24, "spin": 0.11, "from_the_first_Å": 2.58, "is_the_defect's_own_atom": false}], "from_the_chosen_site_Å": 0.21, "film's_change": {"furthest_move": "O by 1.27 Å", "move_over_0.5_Å": "3 O", "bonds_broken": "1 In–O", "bonds_made": "3 Ga–O"}, "atoms_within_3.5_Å_xyz": "N 0.00 0.00 0.00; Ga -0.15 -1.84 0.33; In 1.64 1.02 0.85; In -1.86 1.08 -0.57; O -1.58 1.37 1.51; Ga 0.98 1.28 -2.41; O -0.86 1.48 -2.35; O 1.86 2.08 -0.96; O -0.56 -1.97 2.20; O 1.15 -2.77 -0.48; Zn -1.57 -0.16 2.64; O -1.82 -2.65 0.08; O 1.37 -0.46 -2.88", "formation_energy_eV": {"r²SCAN": 4.41, "HSE06": 4.49, "DD-PBE0": 4.5, "HISS": 4.6, "HSE06, relaxed": 4.5}}, {"charge": "−1", "starting_structures": "31", "it_is": "a nitride ion", "its_anions": [{"atom": "N", "its_metals_(and_how_many_O_each_has)": "Ga at 1.86 Å (3 O), In at 2.09 Å (3 O), Ga at 2.18 Å (4 O), In at 2.20 Å (4 O)", "Bader_charge_e": -1.54}], "from_the_chosen_site_Å": 0.46, "film's_change": {"furthest_move": "O by 1.18 Å", "move_over_0.5_Å": "3 O", "bonds_broken": "1 In–O", "bonds_made": "3 Ga–O"}, "atoms_within_3.5_Å_xyz": "N 0.00 0.00 0.00; Ga -0.25 -1.76 0.55; In 1.39 0.95 1.24; Ga 0.76 0.96 -1.80; In -1.93 1.04 -0.18; O 1.72 2.06 -0.55; O -1.02 1.54 -2.05; O -1.68 1.38 1.90; O 1.28 -0.64 -2.58; O 1.04 -2.85 -0.10; O -0.64 -1.93 2.47; O -1.92 -2.63 0.40; Zn 2.09 -2.12 -1.57; Zn -1.66 -0.18 2.98", "its_own_atoms'_wavenumbers_cm⁻¹": [692, 554, 426], "highest_filled_Kohn–Sham_level,_where_it's_over_the_valence_edge_and_lies_at_the_defect,_from_the_conduction_edge_eV": {"r²SCAN": -1.22, "HSE06": -2.14, "DD-PBE0": -3.11, "HISS": -2.94, "HSE06, relaxed": -2.16}, "formation_energy_eV": {"r²SCAN": 3.67, "HSE06": 3.49, "DD-PBE0": 3.1, "HISS": 3.41, "HSE06, relaxed": 3.45}, "of_which_the_images'_correction_in_r²SCAN_eV": 0.1, "to_add_for_a_free_energy_eV": {"against": "1 bar of N₂ and 0.2 bar of O₂", "100 °C": -0.05}}], "between_the_charges'_forms_in_r²SCAN_Å": {"+1 and 0": 1.2, "+1 and −1": 1.5, "0 and −1": 0.4}, "levels_from_the_conduction_edge_eV": {"(+1/−1)": {"r²SCAN": -0.96, "HSE06": -1.15, "DD-PBE0": -1.58, "HISS": -1.53, "HSE06, relaxed": -1.18}, "(+1/0)": {"r²SCAN": -1.19, "HSE06": -1.29, "DD-PBE0": -1.76, "HISS": -1.87, "HSE06, relaxed": -1.3}, "(0/−1)": {"r²SCAN": -0.74, "HSE06": -1.0, "DD-PBE0": -1.39, "HISS": -1.19, "HSE06, relaxed": -1.05}}, "those_levels_over_the_valence_edge_eV": {"(+1/−1)": {"r²SCAN": 0.74, "HSE06": 1.69, "DD-PBE0": 2.27, "HISS": 2.25, "HSE06, relaxed": 1.72}, "(+1/0)": {"r²SCAN": 0.52, "HSE06": 1.54, "DD-PBE0": 2.08, "HISS": 1.91, "HSE06, relaxed": 1.59}, "(0/−1)": {"r²SCAN": 0.97, "HSE06": 1.83, "DD-PBE0": 2.45, "HISS": 2.59, "HSE06, relaxed": 1.85}}, "correlation_energy_U,_the_second_electron's_level_less_the_first's_eV": {"r²SCAN": 0.45, "HSE06": 0.29, "DD-PBE0": 0.37, "HISS": 0.68, "HSE06, relaxed": 0.26}, "stablest_of_these_charges_at_the_conduction_edge,_before_any_hop": {"r²SCAN": "−1", "HSE06": "−1", "DD-PBE0": "−1", "HISS": "−1", "HSE06, relaxed": "−1"}, "those_methods_agree_on_it": true, "formation_energy_of_this_site's_bare_vacancy,_before_any_settling_elsewhere,_by_charge_eV": {"+2": {"r²SCAN": 4.3, "HSE06": 4.53, "DD-PBE0": 5.42, "HISS": 5.49, "HSE06, relaxed": 4.57}, "0": {"r²SCAN": 2.84, "HSE06": 2.63, "DD-PBE0": 2.69, "HISS": 3.02, "HSE06, relaxed": 2.63}}, "energy_of_filling_it_from_½N₂,_with_electrons_at_the_conduction_edge_eV": {"from charge 0 to −1": {"r²SCAN": 0.83, "HSE06": 0.86, "DD-PBE0": 0.42, "HISS": 0.39, "HSE06, relaxed": 0.82}, "from charge +2 to −1": {"r²SCAN": -0.63, "HSE06": -1.05, "DD-PBE0": -2.32, "HISS": -2.08, "HSE06, relaxed": -1.11}}, "note_on_the_runs": "A run of rough relaxations has up to four, with the time of all and the steps of the longest.", "run_times": ["rough r²SCAN relaxations of a search, in our DFT code, 28 runs (174 atoms): 94 to 1,080 s each on 4 vCPUs (AMD EPYC, Intel Xeon).", "relaxations with a learned potential, and not DFT, 2 runs (174 atoms): 6 s each on one shared H100.", "r²SCAN relaxation and single point, in our DFT code, 5 runs (174 atoms): 174 to 426 s each on 8 vCPUs (AMD EPYC).", "single points in HSE06, DD-PBE0, HISS, with the search for lower states, in our DFT code, 3 runs (174 atoms): 59 to 108 s each on one H100.", "HSE06 relaxation and single point, in our DFT code, 3 runs (174 atoms): 24 to 45 s each on one H100.", "r²SCAN force constants by finite differences, in our DFT code, 3 runs (174 atoms): 239 to 358 s each on 8 vCPUs (AMD EPYC).", "the molecule N₂ in each method, with its modes, in our DFT code (2 atoms): 356 s on 8 vCPUs (Intel Xeon).", "the molecule O₂ in each method, in our DFT code (2 atoms): 42 s on one H200.", "rough r²SCAN relaxations of a search, in our DFT code (174 atoms): 9 s on one H200.", "r²SCAN relaxation and single point, in our DFT code (174 atoms): 19 s on one H200.", "single points in HSE06, DD-PBE0, HISS, with the search for lower states, in our DFT code (174 atoms): 41 s on one H200.", "HSE06 relaxation and single point, in our DFT code (174 atoms): 30 s on one H200.", "single points in r²SCAN, HSE06, DD-PBE0, HISS, with the search for lower states, in our DFT code (174 atoms): 136 s on one H200.", "single points in HSE06, with the search for lower states, in our DFT code (174 atoms): 39 s on one H200."]}